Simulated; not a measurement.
{"formula": "Zn2MnWN4", "space_group": "I-42m", "property": "piezoelectric response", "method": {"name": "r²SCAN, from the Berry phases and stresses of strained cells, the Born charges and the vibrations at Γ, at 0 K, with those charges from Berry phases, and with the electronic permittivity in HSE06, in its magnetic order and averaged over that order's domains", "program": "dft", "known_error": "In our tests of r²SCAN on three crystals like wurtzite, d₃₃ was 2 to 20% from the measured one, and a soft crystal's coefficients, or those whose electrons' and atoms' parts largely cancel, can be much further off; none of those tests was on a magnet."}, "notes": ["Perturbation theory here doesn't take r²SCAN with spin, so the electronic permittivity, on which k² and g rest in part, is HSE06's. In our tests HSE06's electronic permittivity was 5% below the measured one in MnO, and 7 to 25% below PBEsol+U's in four oxides.", "The coefficients are the independent ones of one structural domain, in Voigt's notation, with x along a and y in the plane of a and b. e is for a held strain, and d for a free crystal. Both change sign in the inverted crystal.", "The values leave out spin–orbit coupling.", "The remaining notes are on the crystal's structure and ground state.", "r²SCAN can choose the wrong magnetic order, or give one to a crystal that really has none."], "caution": "Some of these results are doubtful; see the notes after them.", "structure": {"cell": {"a": 4.674, "c": 9.058}, "sites": [["Zn", "4d", 0, 0.5, 0.25], ["Mn", "2a", 0, 0, 0], ["W", "2b", 0, 0, 0.5], ["N", "8i", 0.2313, 0.2313, 0.3803]], "relaxed_in": "r²SCAN", "starting_structure": "a calculated one from the Alexandria database"}, "values": {"largest_longitudinal_e_C_per_m2": 0.36, "largest_longitudinal_d_pC_per_N": 2.3, "largest_shear_d_pC_per_N": 6.4, "size_of_hydrostatic_d_pC_per_N": 0.0, "largest_longitudinal_g_mV_m_per_N": 20.9, "largest_thickness_coupling_k2_percent": 0.5, "largest_shear_thickness_coupling_k2_percent": 1.5, "largest_clamped_film_e31f_C_per_m2": 0.5, "largest_harvesting_figure_GPa": 2.3, "e_C_per_m2": {"e14": -0.22, "e36": -0.5}, "d_pC_per_N": {"d14": -2.8, "d36": -6.4}, "elastic_constants_GPa": {"C11": 209, "C12": 123, "C13": 128, "C33": 207, "C44": 77.5, "C66": 78.8}}, "ground_state": {"method": "r²SCAN", "program": "dft", "energy_above_hull_meV_per_atom": 13, "magnetic_order": "antiferromagnetic"}, "notes_on_the_results": {"notes": ["The longitudinal e is largest in size along (x, y, z) = (0.58, 0.58, 0.58), at −0.36 C/m². Of that, +1.47 comes from the electrons with the atoms held, and −1.83 from the atoms' shifts.", "A plate's most nearly longitudinal thickness vibration has a coupling k² of up to 0.5%, with the plate's normal along (x, y, z) = (0.57, 0.57, 0.58). Along it, the static permittivity with the cell held is 12.3, and the stiffness against stretching is 258 GPa. A shear thickness vibration's k² is up to 1.5%, with the normal along (x, y, z) = (0.71, 0.00, 0.70). Its motion is along (x, y, z) = (0.00, 1.00, 0.00), with an e of 0.36 C/m² in size and a stiffness at zero field of 78.1 GPa. The static permittivity along that normal is 12.4.", "In a film that its substrate holds in the plane, the transverse coefficient e₃₁,f, which is the charge on its faces for a stretch in the plane, is up to 0.50 C/m² in size, with the film's normal along c. With that normal, e₃₁,f is −0.50 C/m² for a stretch along (x, y, z) = (0.71, 0.71, 0.00), against +0.50 for one across that. Of the −0.50, +1.21 comes from the electrons with the atoms held, and −1.71 from the atoms' shifts, to which the vibration at 694 cm⁻¹ (91% N, by kinetic energy) gives −0.87. The harvesting figure e₃₁,f²/ε is up to 2.3 GPa, with the normal along c, where the film's relative permittivity is 12.6.", "In size, the largest longitudinal d is 2.3 pC/N, along (x, y, z) = (0.58, 0.58, 0.58). The largest voltage coefficient g of a plate with electrodes on its faces, which is d over the free crystal's permittivity, both along its normal, is 20.9 mV m/N, along (x, y, z) = (0.58, 0.58, 0.57). The largest shear coefficient of any cut is 6.4 pC/N in size, with the field along c, and the shear in the plane normal to the field. The crystal isn't polar, so an equal pressure on all sides gives no polarisation.", "The electrons' and the atoms' parts largely cancel, so e and the figures that follow from it are rough.", "For comparison, the crystal was relaxed again and calculated wholly in PBEsol, with a U of 3.9 eV on Mn and 6.2 eV on W. Its volume there is 0.3% larger. Its gap on the k-mesh is then 1.62 eV. That gives a largest longitudinal e of 0.37 C/m² and d of 2.5 pC/N. That relaxation, and any run in PBEsol with phonons or Berry phases, count in this record's times, but not in its values.", "The remaining notes are on the crystal's structure and ground state.", "Without a U, the gap in r²SCAN of a compound with moments on an open d shell can be several times too narrow."]}, "run_times": {"this_property": ["r²SCAN finite-difference Γ-point phonons with their ground state (16 atoms, 72 k-points, spin-polarised): 1.8 min on 16 vCPUs (AMD EPYC).", "r²SCAN single point with Berry-phase polarisation, 5 runs (16 atoms, 5×5×5 k-mesh, spin-polarised): 32 to 50 s each on 4 vCPUs (Intel Xeon), summing to 3.9 min.", "r²SCAN single point with Berry-phase polarisation, 20 runs (16 atoms, spin-polarised): from 10 s (180 k-points) to 31 s (5×5×5 k-mesh) on 16 vCPUs, summing to 6.6 min.", "HSE06 single point (16 atoms, 36 k-points, spin-polarised): 62 s on 16 vCPUs (Intel Xeon).", "HSE06 DFPT permittivity and Born charges with their ground state (16 atoms, 36 k-points, further k-points of its own for the field's response, spin-polarised): 4.9 min on 32 vCPUs (Intel Xeon).", "PBEsol+U single point, 2 runs (16 atoms, spin-polarised): 11 s (48 k-points) and 30 s (192 k-points) on 4 vCPUs (Intel Xeon).", "PBEsol+U relaxation (16 atoms, 48 k-points, spin-polarised, 5 steps): 22 s on 4 vCPUs (Intel Xeon).", "PBEsol+U single point with band energies, 3 runs (16 atoms, 192 k-points, spin-polarised): from 15 s (bands at 30 k-points) to 20 s (bands at 77 k-points) on 16 vCPUs (Intel Xeon), summing to 51 s.", "PBEsol+U DFPT Γ-point phonons, permittivity and Born charges with their ground state (16 atoms, 72 k-points, further k-points of its own for the field's response, spin-polarised): 79 s on 16 vCPUs (Intel Xeon).", "PBEsol+U single point with Berry-phase polarisation, 7 runs (16 atoms, 100 k-points, spin-polarised): 23 to 30 s each on 4 vCPUs (Intel Xeon), summing to 3.2 min.", "Together these used 6.3 vCPU-hours."]}}